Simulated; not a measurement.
{"formula": "Ba2ZnSi2O7", "space_group": "C2/c", "property": "the electronic and static permittivities, Born charges and optical vibrations at Γ", "method": {"name": "the dielectric response, starting from the crystal as relaxed in PBEsol", "program": "our DFT code", "run_in": "PBEsol", "as_run": ["Our DFT code calculated the response to a field and the vibrations at Γ by perturbation theory in PBEsol, for the relaxed crystal."], "by_quantity": ["birefringence: PBEsol, of the electrons alone, at long wavelengths; in size", "refractive index: PBEsol, of the electrons alone, at long wavelengths"], "in_general": "Perturbation theory gives the electronic permittivity and, except in most magnets, the Born charges. Where it can't take the ground state's functional, another stands in. Harmonic vibrations give the ions' part. Against measurements, r²SCAN's electronic permittivity was typically 5% off (HSE06's 2%), at worst 31% high or 66% low, and the top frequency 3%. Across 120 crystals, r²SCAN's static permittivity was typically 4% off below 20, and 21% above. Our DFT code gives the electrons' response and force constants. A repeat uses VASP. Our own scripts take slopes where runs give only forces or Berry phases, impose symmetry and sum rules, find the modes, and apply Gonze and Lee's formulas."}, "notes": ["Our DFT code calculated the response to a field and the vibrations at Γ by perturbation theory in PBEsol, for the relaxed crystal."], "values": {"electronic_permittivity": 3.23, "static_permittivity": 9.8, "refractive_index": 1.798, "birefringence": 0.028, "lowest_optical_vibration_at_Γ_in_cm⁻¹": 65, "highest_vibration_at_Γ_without_the_longitudinal_shift_in_cm⁻¹": 962, "highest_vibration_at_Γ_with_the_longitudinal_shift_in_cm⁻¹": 1025}, "structure": {"cell": {"a": 8.411, "b": 10.668, "c": 8.423, "beta": 111.26}, "sites": [["Ba", "8f", 0.2265, 0.0418, 0.4743], ["Zn", "4e", 0, 0.7416, 0.25], ["Si", "8f", 0.1142, 0.2819, 0.1369], ["O", "4e", 0, 0.3359, 0.25], ["O", "8f", 0.0276, 0.3543, 0.9542], ["O", "8f", 0.1086, 0.1308, 0.1328], ["O", "8f", 0.1977, 0.1554, 0.764]], "relaxed_in": "PBEsol", "starting_structure": "a measured one from the Crystallography Open Database"}, "notes_on_the_results": {"notes": ["Electronic permittivity ε∞, with the ions held: 3.22 along b, and from 3.18 to 3.28 in the plane of a and c, with a mean of 3.23. Well below the gap and above the vibrations, the mean gives a refractive index of 1.798, and the birefringence is 0.028.", "Born charges in e, as means over directions, with their range over an element's sites: Ba +2.71, Zn +2.02, Si +2.92, O −1.97 to −1.87.", "Static permittivity, with the ions free and the cell held: 8.02 along b, and from 10.6 to 10.8 in the plane of a and c, with a mean of 9.81. Of the 6.57 that the ions add to the mean, 1.30 comes from the vibration at 162 cm⁻¹ (kinetic energy 64% O and 24% Zn), 0.95 from that at 112 cm⁻¹ (43% Ba, 25% Zn, 21% O and 11% Si) and 0.79 from that at 184 cm⁻¹ (48% O, 23% Si, 15% Zn and 15% Ba). The lowest vibration that adds 0.1 or more is at 86 cm⁻¹ (90% Ba), and adds 0.12. The polar vibrations' mean frequency, weighted by what each adds and taken over inverse squares, is 154 cm⁻¹.", "Optical vibrations at Γ, without the longitudinal shift, run from 65 to 962 cm⁻¹, and number 69. The lowest one's kinetic energy is 48% O, 27% Zn and 16% Ba, and the highest one's 54% O and 46% Si. With the field that a long polar wave brings, the highest frequency in any direction is 1025 cm⁻¹."]}, "run_times": {"this_calculation": ["Our DFT code, PBEsol DFPT Γ-point phonons, permittivity and Born charges with their ground state (24 atoms, 30 k-points, 30-point k-mesh for the density and further k-points of its own for the field's response): 37 s on 16 vCPUs (AMD EPYC)."]}}